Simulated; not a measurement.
{"layers_of": "CO", "formula": "CO", "series": "Only the coverage changes.", "face": "Ni(111)", "about": "Part of a network of reactions for the thermal atomic layer deposition of Ni on itself. The slab was cut from the crystal at rev-vdW-DF2's lattice (a = 3.497 Å), and is 6.1 Å thick, with its lowest 50% of atoms held. It's a magnet in rev-vdW-DF2, with up to 0.7 μB on an atom, and the learned potentials that proposed its structures take no spin. In rev-vdW-DF2's tests of this slab with Cl, CO and an adatom, a finer k-mesh than the energies' moved an energy of adsorption by up to 0.01 eV (0.8%), a wider cell (where the site was the same) by 0.007 eV (0.4%), and more held layers by 0.01 eV (0.6%), where the percentages are of those energies' mean size. r²SCAN+rVV10 makes the clean slab a stronger magnet than rev-vdW-DF2 does (0.81 μB an atom against 0.65), and can stand apart on it: counted from CH₄ and H₂, it puts a C atom 0.48 eV higher, against at most 0.13 on the pure metals without spin.", "method": "Plane-wave PAW DFT in our DFT code. rev-vdW-DF2 made the structures and vibrations, from starts that learned potentials proposed, and r²SCAN+rVV10, optB88-vdW and RPBE are single points on those structures. optB88-vdW is close kin to rev-vdW-DF2, so their agreement shows little. RPBE has no dispersion, so it binds large fragments too weakly, to the slab and to each other. A star marks what is adsorbed. Energies are electronic, with no zero-point energy unless they say so. PET-MAD ran with D3 dispersion. The slab is Ni64, with its lowest 32 atoms held, in a cell of 0.85 nm² by 22.5 Å, with a dipole correction. Its k-mesh is 2×2 shifted for structures and 3×3 shifted for energies, which are extrapolated from a Gaussian smearing of 0.2 eV. Each energy had a search for lower electronic states. rev-vdW-DF2's also tested for a magnet, and the other methods have spin only where it found one. Each layer is the lowest that was found with every copy whole and touching the slab, and with no atom of the slab over about 1.8 Å from its site. It has to repeat with the cell, so an order that doesn't fit is missed. Copies may not come within bonding distance, of about 1.25 single bonds, except by metal, Si or B atoms, or as bare P. Nothing here tests a layer against breaking up, or against a compound of the film.", "known_errors": ["Against 9 binding energies of H, O and small molecules on Ru, Rh and Ir, derived from measurements, the mean absolute error was 0.33 eV (29% of the mean size) in rev-vdW-DF2, 0.49 (43%) in r²SCAN+rVV10, 0.33 (29%) in optB88-vdW and 0.29 (25%) in RPBE. In rev-vdW-DF2, all of them were too strong. RPBE's error is mostly that of NH₃ and two alkanes, which it binds too weakly or not at all. In rev-vdW-DF2, 7 differences between them of over 0.2 eV (0.61 on average) were 25% off, and 100% had the right sign. So rev-vdW-DF2 missed our pass mark (0.2 eV and 25%, with differences under 50% off and 85% right in sign). Trends between faces are barely tested. No measured case had a halogen, a precursor or a large ligand, or was on Mo or a compound.", "Against the 7 densest layers seen in vacuum on Ru and Rh, the mean absolute error was 0.10 of a layer (17% of the mean size) in rev-vdW-DF2, 0.14 (23%) in r²SCAN+rVV10, 0.10 (17%) in optB88-vdW and 0.08 (14%) in RPBE. Ours end where one more molecule binds by under 30 kT, partly at assumed temperatures, and Cl's and Br's were 56% and 31% too dense in rev-vdW-DF2, though slow sticking may limit the measured ones. Against 2 measured falls of binding with coverage on Ru, the mean absolute error was 0.18 eV (41% of the mean size) in rev-vdW-DF2, 0.15 (34%) in r²SCAN+rVV10, 0.18 (40%) in optB88-vdW and 0.07 (16%) in RPBE. So rev-vdW-DF2 met our pass mark (20% in the layers, and 0.2 eV and 50% in the falls). No measured case was of a large ligand, or on Mo or a compound.", "For 42 random fragments and faces, a search twice as long from another seed differed by 0.010 eV a copy on average over 216 counts (4% of their mean change with coverage), and 0.24 at worst, where no atom of the slab had moved by over 0.8 Å. Where one had, it was 0.037 eV a copy on average over 69 counts (11% of their mean change with coverage), and 0.23 at worst.", "In 54 random cases with no spin in the narrower cells, VASP's r²SCAN+rVV10 gave the changes in a copy's mean energy with coverage within 0.011 eV of this program's on average (2.4% of their mean size), and 0.05 eV at worst."], "search": "At each count the learned potential PET-MAD began 64 to 96 relaxations, of ordered and random arrangements and of changes to the lowest. Another learned potential also ranked the lowest, with short anneals. DFT relaxed up to 4 of each count, and a lower one may exist.", "reaction": "CO(g) → CO*", "how_to_read": "A further copy's energy is the mean for those added since the row before. Structures have z from the clean slab's highest atom. Only the last listed copy vibrates, with everything else still, and it needn't be a typical one.", "clean_face_in_rev-vdW-DF2": {"sides_Å": [[9.89, 0.0], [-4.95, 8.57]], "repeats_of_its_smallest_cell": 16, "work_function_eV": 5.33, "highest_atoms_Å": "Ni 1.24 0.71 -2.00; Ni 0.00 2.85 -2.00; Ni -1.23 5.00 -2.00; Ni -2.47 7.14 -2.00; Ni 3.71 0.71 -2.00; Ni 2.48 2.85 -2.00; Ni 1.24 4.99 -2.00; Ni 0.00 7.14 -2.00; Ni 6.18 0.71 -2.00; Ni 4.95 2.85 -2.00; Ni 3.71 4.99 -2.00; Ni 2.48 7.14 -2.00; Ni 8.66 0.71 -2.00; Ni 7.42 2.85 -2.00; Ni 6.18 4.99 -2.00; Ni 4.95 7.14 -2.00; Ni 0.00 0.00 0.00; Ni -1.23 2.14 0.00; Ni -2.47 4.28 0.00; Ni -3.71 6.42 0.00; Ni 2.47 0.00 0.00; Ni 1.24 2.14 0.00; Ni 0.00 4.28 0.00; Ni -1.23 6.42 0.00; Ni 4.95 0.00 0.00; Ni 3.71 2.14 0.00; Ni 2.47 4.28 0.00; Ni 1.24 6.42 0.00; Ni 7.42 0.00 0.00; Ni 6.18 2.14 0.00; Ni 4.95 4.28 0.00; Ni 3.71 6.42 0.00"}, "layers": [{"copies": 1, "per_nm²": 1.2, "each_further_copy_eV": {"rev-vdW-DF2": -2.01, "r²SCAN+rVV10": -2.03, "optB88-vdW": -1.93, "RPBE": -1.48, "range": "0.55 eV, 30% of their mean size (0.10 eV without RPBE)", "signs": "agree"}, "in_rev-vdW-DF2": {"copies_by_their_bonds": {"C to 3 Ni": 1}, "bonds_to_the_slab_Å": {"C–Ni": "1.94"}, "mean_bader_charge_e": -0.38, "work_function_eV": 5.69, "moment_of_the_cell_μB": {"clean": 41.45, "with_it": 40.31}, "largest_move_of_a_slab_atom_Å": 0.07, "the_last_copy's_wavenumbers_cm-1": "144 144 284 287 345 1763", "structure_Å": "C -2.47 7.14 1.38; O -2.47 7.14 2.56"}}, {"copies": 4, "per_nm²": 4.7, "each_further_copy_eV": {"rev-vdW-DF2": -1.99, "r²SCAN+rVV10": -2.04, "optB88-vdW": -1.92, "RPBE": -1.44, "range": "0.60 eV, 32% of their mean size (0.12 eV without RPBE)", "signs": "agree"}, "mean_of_all_copies_eV": {"rev-vdW-DF2": -2.0, "r²SCAN+rVV10": -2.04, "optB88-vdW": -1.92, "RPBE": -1.45}, "in_rev-vdW-DF2": {"copies_by_their_bonds": {"C to 3 Ni": 4}, "bonds_to_the_slab_Å": {"C–Ni": "1.94"}, "to_the_nearest_other_copy_Å": "4.28", "mean_bader_charge_e": -0.35, "work_function_eV": 6.49, "moment_of_the_cell_μB": {"clean": 41.45, "with_it": 36.74}, "largest_move_of_a_slab_atom_Å": 0.06, "the_last_copy's_wavenumbers_cm-1": "143 144 280 282 345 1779", "structure_Å": "C 2.48 7.12 1.38; O 2.48 7.13 2.56; C -2.46 7.12 1.38; O -2.47 7.13 2.56; C 2.48 2.83 1.38; O 2.48 2.85 2.56; C 7.43 2.83 1.38; O 7.42 2.85 2.56"}}, {"copies": 6, "per_nm²": 7.1, "each_further_copy_eV": {"rev-vdW-DF2": -1.99, "r²SCAN+rVV10": -2.12, "optB88-vdW": -1.92, "RPBE": -1.34, "range": "0.78 eV, 42% of their mean size (0.20 eV without RPBE)", "signs": "agree"}, "mean_of_all_copies_eV": {"rev-vdW-DF2": -1.99, "r²SCAN+rVV10": -2.06, "optB88-vdW": -1.92, "RPBE": -1.41}, "in_rev-vdW-DF2": {"copies_by_their_bonds": {"C to 3 Ni": 6}, "bonds_to_the_slab_Å": {"C–Ni": "1.92 to 2.00"}, "to_the_nearest_other_copy_Å": "3.03 to 3.60", "mean_bader_charge_e": -0.32, "work_function_eV": 6.81, "moment_of_the_cell_μB": {"clean": 41.45, "with_it": 34.43}, "largest_move_of_a_slab_atom_Å": 0.15, "the_last_copy's_wavenumbers_cm-1": "145 151 287 300 359 1801", "structure_Å": "C 7.32 2.91 1.41; O 7.24 2.95 2.58; C 4.87 5.68 1.41; O 4.81 5.62 2.58; C 0.00 1.31 1.45; O 0.01 1.20 2.62; C 2.58 2.89 1.40; O 2.66 2.94 2.58; C 1.26 7.83 1.37; O 1.24 7.84 2.55; C -2.37 7.18 1.40; O -2.31 7.23 2.58"}}, {"copies": 8, "per_nm²": 9.4, "each_further_copy_eV": {"rev-vdW-DF2": -1.93, "r²SCAN+rVV10": -2.1, "optB88-vdW": -1.86, "RPBE": -1.22, "range": "0.88 eV, 50% of their mean size (0.24 eV without RPBE)", "signs": "agree"}, "mean_of_all_copies_eV": {"rev-vdW-DF2": -1.98, "r²SCAN+rVV10": -2.07, "optB88-vdW": -1.91, "RPBE": -1.36}, "in_rev-vdW-DF2": {"copies_by_their_bonds": {"C to 3 Ni": 8}, "bonds_to_the_slab_Å": {"C–Ni": "1.91 to 1.98"}, "to_the_nearest_other_copy_Å": "2.97", "mean_bader_charge_e": -0.29, "work_function_eV": 7.05, "moment_of_the_cell_μB": {"clean": 41.45, "with_it": 32.66}, "largest_move_of_a_slab_atom_Å": 0.14, "the_last_copy's_wavenumbers_cm-1": "159 159 295 318 375 1816", "structure_Å": "C 0.01 2.96 1.43; O 0.01 3.08 2.60; C 4.96 7.24 1.43; O 4.95 7.37 2.60; C 2.48 1.31 1.44; O 2.48 1.19 2.61; C 0.01 7.24 1.43; O 0.01 7.36 2.60; C 4.95 2.96 1.43; O 4.95 3.08 2.60; C 2.48 5.59 1.44; O 2.49 5.48 2.61; C 7.43 1.31 1.44; O 7.43 1.19 2.61; C 7.43 5.59 1.44; O 7.43 5.48 2.61"}}, {"copies": 9, "per_nm²": 10.6, "each_further_copy_eV": {"rev-vdW-DF2": -0.81, "r²SCAN+rVV10": -0.97, "optB88-vdW": -0.72, "RPBE": 0.12, "range": "1.09 eV, 166% of their mean size (0.25 eV without RPBE)", "signs": "differ, but only by RPBE's"}, "mean_of_all_copies_eV": {"rev-vdW-DF2": -1.85, "r²SCAN+rVV10": -1.95, "optB88-vdW": -1.77, "RPBE": -1.2}, "in_rev-vdW-DF2": {"copies_by_their_bonds": {"C to 3 Ni": 9}, "bonds_to_the_slab_Å": {"C–Ni": "1.85 to 2.22"}, "to_the_nearest_other_copy_Å": "2.70 to 2.91", "mean_bader_charge_e": -0.28, "work_function_eV": 7.11, "moment_of_the_cell_μB": {"clean": 41.45, "with_it": 31.48}, "largest_move_of_a_slab_atom_Å": 0.24, "the_last_copy's_wavenumbers_cm-1": "123 182 288 342 402 1828", "structure_Å": "C -3.58 3.63 1.47; O -3.56 3.64 2.64; C 2.29 5.94 1.44; O 2.19 5.96 2.61; C 1.58 1.00 1.44; O 1.58 1.10 2.61; C -1.29 7.71 1.45; O -1.30 7.68 2.62; C -1.23 0.91 1.45; O -1.23 1.03 2.62; C 3.51 3.38 1.44; O 3.52 3.30 2.61; C -1.04 4.87 1.39; O -0.91 4.80 2.55; C 5.96 0.72 1.47; O 5.93 0.73 2.64; C 5.07 6.81 1.47; O 5.18 6.77 2.64"}}, {"copies": 10, "per_nm²": 11.8, "each_further_copy_eV": {"rev-vdW-DF2": -1.2, "r²SCAN+rVV10": -1.39, "optB88-vdW": -1.09, "RPBE": -0.27, "range": "1.12 eV, 113% of their mean size (0.30 eV without RPBE)", "signs": "agree"}, "mean_of_all_copies_eV": {"rev-vdW-DF2": -1.78, "r²SCAN+rVV10": -1.89, "optB88-vdW": -1.71, "RPBE": -1.11}, "in_rev-vdW-DF2": {"copies_by_their_bonds": {"C to 3 Ni": 8, "C to 2 Ni": 2}, "bonds_to_the_slab_Å": {"C–Ni": "1.84 to 2.06"}, "to_the_nearest_other_copy_Å": "2.69 to 2.80", "mean_bader_charge_e": -0.27, "work_function_eV": 7.17, "moment_of_the_cell_μB": {"clean": 41.45, "with_it": 30.72}, "largest_move_of_a_slab_atom_Å": 0.21, "the_last_copy_is_bonded": "C to 3 Ni", "the_last_copy's_wavenumbers_cm-1": "160 251 331 354 428 1849", "structure_Å": "C 4.79 6.34 1.50; O 4.68 6.34 2.66; C -2.30 6.43 1.50; O -2.18 6.43 2.67; C 3.95 0.76 1.45; O 3.98 0.76 2.62; C 8.45 0.74 1.45; O 8.43 0.74 2.62; C 1.25 7.79 1.41; O 1.25 7.77 2.58; C 1.25 5.05 1.40; O 1.24 5.07 2.57; C 1.25 0.85 1.44; O 1.25 0.97 2.61; C 6.19 3.40 1.44; O 6.19 3.28 2.61; C 3.47 3.50 1.46; O 3.44 3.50 2.63; C -1.00 3.52 1.46; O -0.97 3.51 2.63"}}, {"copies": 12, "per_nm²": 14.2, "each_further_copy_eV": {"rev-vdW-DF2": -0.5, "r²SCAN+rVV10": -0.74, "optB88-vdW": -0.49, "RPBE": 0.44, "range": "1.18 eV, 218% of their mean size (0.25 eV without RPBE)", "signs": "differ, but only by RPBE's"}, "mean_of_all_copies_eV": {"rev-vdW-DF2": -1.57, "r²SCAN+rVV10": -1.7, "optB88-vdW": -1.5, "RPBE": -0.85}, "in_rev-vdW-DF2": {"copies_by_their_bonds": {"C to 3 Ni": 8, "C to 1 Ni": 4}, "bonds_to_the_slab_Å": {"C–Ni": "1.76 to 1.96"}, "to_the_nearest_other_copy_Å": "2.85 to 2.88", "mean_bader_charge_e": -0.23, "work_function_eV": 6.93, "moment_of_the_cell_μB": {"clean": 41.45, "with_it": 29.89}, "largest_move_of_a_slab_atom_Å": 0.09, "the_last_copy_is_bonded": "C to 3 Ni", "the_last_copy's_wavenumbers_cm-1": "231 231 352 387 387 1817", "structure_Å": "C 4.95 2.85 1.42; O 4.96 2.85 2.60; C 7.43 1.42 1.42; O 7.43 1.42 2.60; C 0.01 2.85 1.42; O 0.01 2.85 2.60; C 2.48 7.13 1.42; O 2.48 7.13 2.60; C 4.96 5.71 1.42; O 4.96 5.71 2.60; C 0.01 5.71 1.42; O 0.01 5.71 2.60; C 0.01 8.56 1.81; O 0.01 8.56 2.95; C 2.48 4.28 1.81; O 2.48 4.28 2.95; C 7.43 4.28 1.81; O 7.43 4.28 2.95; C -2.46 7.13 1.42; O -2.46 7.13 2.60; C 4.96 8.56 1.81; O 4.96 8.56 2.95; C -2.46 9.99 1.42; O -2.46 9.99 2.60"}}, {"copies": 13, "per_nm²": 15.3, "each_further_copy_eV": {"rev-vdW-DF2": 0.54, "r²SCAN+rVV10": 0.5, "optB88-vdW": 0.9, "RPBE": 1.92, "range": "1.42 eV, 147% of their mean size (0.40 eV without RPBE)", "signs": "agree"}, "mean_of_all_copies_eV": {"rev-vdW-DF2": -1.41, "r²SCAN+rVV10": -1.53, "optB88-vdW": -1.32, "RPBE": -0.64}, "in_rev-vdW-DF2": {"copies_by_their_bonds": {"C to 3 Ni": 12, "C to 1 Ni": 1}, "bonds_to_the_slab_Å": {"C–Ni": "1.80 to 2.03"}, "to_the_nearest_other_copy_Å": "2.57 to 2.72", "mean_bader_charge_e": -0.24, "work_function_eV": 7.22, "moment_of_the_cell_μB": {"clean": 41.45, "with_it": 29.76}, "largest_move_of_a_slab_atom_Å": 0.16, "the_last_copy_is_bonded": "C to 3 Ni", "the_last_copy's_wavenumbers_cm-1": "270 280 357 427 448 1872", "structure_Å": "C 3.87 3.47 1.42; O 3.87 3.47 2.59; C 6.19 2.14 1.95; O 6.19 2.14 3.09; C 1.24 3.42 1.46; O 1.24 3.43 2.62; C -0.12 5.78 1.46; O -0.11 5.77 2.63; C 8.51 0.80 1.42; O 8.51 0.80 2.59; C 6.19 4.81 1.42; O 6.18 4.81 2.59; C 2.60 5.78 1.46; O 2.60 5.77 2.62; C -1.39 3.48 1.42; O -1.39 3.48 2.59; C 4.83 7.06 1.46; O 4.84 7.07 2.62; C 3.88 0.80 1.42; O 3.88 0.80 2.59; C 1.25 0.85 1.46; O 1.25 0.84 2.62; C 1.25 8.03 1.42; O 1.25 8.03 2.59; C -2.34 7.06 1.46; O -2.35 7.07 2.62"}}, {"copies": 14, "per_nm²": 16.5, "mean_of_all_copies_eV": {"rev-vdW-DF2": -1.13, "r²SCAN+rVV10": -1.25, "optB88-vdW": -1.05, "RPBE": -0.36}, "in_rev-vdW-DF2": {"copies_by_their_bonds": {"C to 3 Ni": 12, "C to 1 Ni": 1, "C to 2 Ni": 1}, "bonds_to_the_slab_Å": {"C–Ni": "1.82 to 2.10"}, "to_the_nearest_other_copy_Å": "2.32 to 2.62", "mean_bader_charge_e": -0.24, "work_function_eV": 7.01, "moment_of_the_cell_μB": {"clean": 41.45, "with_it": 29.82}, "largest_move_of_a_slab_atom_Å": 1.28, "the_last_copy_is_bonded": "C to 3 Ni", "the_last_copy's_wavenumbers_cm-1": "276 297 367 422 457 1870", "structure_Å": "C -2.22 6.68 1.69; O -2.12 6.31 2.81; C 0.13 5.97 1.38; O 0.22 5.97 2.54; C 0.03 1.30 1.46; O -0.03 1.33 2.64; C 5.07 2.58 1.38; O 5.16 2.58 2.54; C 2.72 1.87 1.69; O 2.82 2.23 2.80; C 4.98 7.25 1.47; O 4.91 7.22 2.64; C 3.51 4.88 1.43; O 3.50 4.87 2.59; C 2.01 -0.01 3.17; O 1.97 -0.01 4.30; C 2.35 7.27 1.37; O 2.35 7.28 2.54; C 4.54 -0.01 1.84; O 4.89 -0.01 2.95; C -1.44 3.66 1.43; O -1.45 3.68 2.60; C 6.13 4.82 1.43; O 6.05 4.77 2.59; C 1.19 3.73 1.42; O 1.11 3.78 2.58; C 7.29 1.28 1.38; O 7.29 1.27 2.55"}}], "denser_layers": "The search stopped once further copies bound over 3.5 eV more weakly than a lone one on PET-MAD. Beyond 12 in the cell further copies are unbound against CO(g) in every method, so those rows are forced packings. A real layer may saturate well before that, or take up more by rebuilding the face further.", "unevenness": "In rev-vdW-DF2 these counts lie above patches of a thinner and a denser layer: 9 (0.19 eV a cell). Either the copies gather into islands, or the denser layer rebuilds the face, or the cell or the search missed a lower arrangement.", "whether_the_methods_agree_on_further_copies": {"margin_eV": 0.05, "on_each_member's_sign": {"agree": 6, "disagree": 2}, "on_each_pair's_order": {"agree": 22, "disagree": 4, "too_close_to_tell": 2}}, "doubts": ["Some of these results are doubtful; see the notes after them."], "notes_on_the_results": {"doubts": ["With 14 in the cell, atoms of the slab move by up to 1.3 Å, which the listed structures don't show. So those energies include a lifting of atoms or a rebuilding of the face, which wasn't searched for itself. They can lie several eV a cell above the lowest, so no further copy's energy is listed between such a row and the next."]}, "run_times": ["a search for a fragment's layers with the learned potential PET-MAD (92 atoms): 3,153 s on 16 vCPUs (Intel Xeon).", "anneals by molecular dynamics, and relaxations with a learned potential, and not DFT, 9 runs (66 to 92 atoms): 78 to 155 s each on one shared H100.", "relaxations with a learned potential, and not DFT, 9 runs (66 to 92 atoms): 1 to 5 s each on one shared H100.", "rev-vdW-DF2 relaxation of a slab in our DFT code, 35 runs (64 to 92 atoms): 78 to 791 s each on 16 vCPUs (AMD EPYC, Intel Xeon).", "rev-vdW-DF2 single point on a slab in our DFT code, with a search for lower electronic states, 11 runs (64 to 92 atoms): 145 to 286 s each on 16 vCPUs (AMD EPYC, Intel Xeon).", "r²SCAN+rVV10 single point on a slab in our DFT code, with a search for lower electronic states, 10 runs (64 to 92 atoms): 348 to 1,987 s each on 16 vCPUs (AMD EPYC, Intel Xeon).", "optB88-vdW single point on a slab in our DFT code, with a search for lower electronic states, 10 runs (64 to 92 atoms): 158 to 468 s each on 16 vCPUs (AMD EPYC, Intel Xeon).", "RPBE single point on a slab in our DFT code, with a search for lower electronic states, 10 runs (64 to 92 atoms): 118 to 650 s each on 16 vCPUs (AMD EPYC, Intel Xeon).", "rev-vdW-DF2 force constants of an adsorbate by finite differences in our DFT code, 9 runs (66 to 92 atoms): 255 to 1,267 s each on 16 vCPUs (AMD EPYC, Intel Xeon)."]}